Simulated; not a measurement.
{"formula": "Na3I2Br", "space_group": "Immm", "property": "Bader charges", "method": {"name": "r²SCAN+rVV10, with Bader's analysis of the density", "program": "our DFT code", "known_error": "In our tests on over 100 crystals, our DFT code's and VASP's mean charges of an element differed by 0.01 e in the median, and by about 0.3 e at most, in perchlorates, where our DFT code's match a calculation with all the electrons."}, "notes": ["A Bader charge is not an oxidation state: in a salt it's usually smaller, and in an alloy it also counts how the atoms share the space.", "Our own script averages the atoms' charges, and gives any maximum of the density on a bond between two like atoms of a non-metal or metalloid to those atoms.", "The values leave out spin–orbit coupling.", "The remaining notes are on the crystal's structure and ground state.", "The gap of a halide in r²SCAN+rVV10 is typically 25 to 35% too narrow, by our tests.", "With spin–orbit coupling a gap in r²SCAN+rVV10 is usually too narrow, so it needn't be nearer the real one than the gap without."], "structure": {"cell": {"a": 4.403, "b": 6.257, "c": 13.24}, "sites": [["Na", "2a", 0, 0, 0], ["Na", "4i", 0, 0, 0.347], ["I", "4j", 0.5, 0, 0.1685], ["Br", "2d", 0.5, 0, 0.5]], "relaxed_in": "r²SCAN+rVV10", "starting_structure": "a calculated one from the Alexandria database"}, "values": {"mean_charges_e": {"Na": 0.87, "I": -0.86, "Br": -0.89}, "mean_basin_volumes_Å3": {"Na": 10.0, "I": 53.6, "Br": 45.1}}, "ground_state": {"method": "r²SCAN+rVV10", "program": "our DFT code", "energy_above_hull_meV_per_atom": 11, "magnetic_order": "none"}, "run_times": {"this_property": ["Our DFT code, r²SCAN+rVV10 single point with Bader charges (6 atoms, 192 k-points): 17 s on 4 vCPUs (Intel Xeon)."]}}